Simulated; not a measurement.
{"formula": "NaMn(CN)3", "space_group": "R-3", "property": "magnetic ground state among collinear orders", "method": {"name": "r²SCAN", "program": "dft", "known_error": "On insulators without a U in our tests, it told rightly whether a magnet has a net moment or is an antiferromagnet in 124 of 135, missed measured ordered moments by 0.4 μB on average, and gave an order to 9 of 22 that really have none. Its competing phases and elements may have used one too. Put on one zero, their energies agreed within 0.13 meV per atom in nine of ten, but about one magnetic run in fifty ended in another state."}, "notes": ["The moments are spins alone, and a site's is that within a sphere whose radius is about 0.4 of its atom's shortest bond.", "A label such as Mn1 counts that element's sites, in the structure's order."], "caution": "Some of these results are doubtful; see the notes after them.", "structure": {"cell": {"a": 6.435, "c": 19.469}, "sites": [["Na", "6c", 0, 0, 0.1861], ["Mn", "3a", 0, 0, 0], ["Mn", "3b", 0, 0, 0.5], ["C", "18f", 0.0284, 0.2488, 0.0608], ["N", "18f", 0.0051, 0.2863, 0.437]], "relaxed_in": "r²SCAN", "starting_structure": "a measured one from the Crystallography Open Database"}, "values": {"magnetic_order": "antiferromagnetic", "kind_of_order_is_decided_in_this_method": false, "net_moment_μB_per_formula_unit": 0.0, "site_moments_μB": {"Mn1": [0.78, -0.78], "Mn2": [4.13, -4.13]}, "list_of_orders_from_another_structure_or_filling": [{"order": "the ground state's order (spins opposed in 2/3 of the Mn2–Mn2 pairs at 6.42 Å and 2/3 at 7.41 Å)", "energy_meV_per_magnetic_atom": -19.5}, {"order": "spins opposed in 2/3 of the Mn2–Mn2 pairs at 6.42 Å and 1/3 at 7.41 Å", "energy_meV_per_magnetic_atom": -6.7}, {"order": "parallel spins on Mn2 with Mn1 opposed", "energy_meV_per_magnetic_atom": 0}, {"order": "spins opposed in none of the Mn2–Mn2 pairs at 6.42 Å and all at 7.41 Å", "energy_meV_per_magnetic_atom": 56}]}, "ground_state": {"method": "r²SCAN", "program": "dft", "energy_above_hull_meV_per_atom": 196}, "notes_on_the_results": {"notes": ["By their coarse meshes of k-points, the list's energies can be several meV off.", "The runs in the list of orders had another structure, spin state or filling of the orbitals than the ground state, so their energies don't measure the coupling of its spins.", "The magnetic order is undecided, since the lowest states are too close to rank with confidence. One of them has a net moment of 2.0 μB per formula unit, and the values are for another. Spins are opposed in 2/3 of the Mn1–Mn2 pairs at 4.93 Å and in 2/3 of the Mn1–Mn1 pairs at 6.44 Å. The spins form alternating (110) layers, 3.2 Å apart.", "This is the lowest state found from 14 collinear starts. The list's distances and energies, per Mn, are from rougher runs with fewer k-points, on the structure to which parallel spins first relaxed. With the two compared states relaxed and with the full k-points, this state lies 0.4 meV per Mn below the state whose large Mn spins are parallel. The list leaves out further states, from +3.3 up. In the list, the states at 0 and +56 are metals.", "Parallel spins gain 33 meV per Mn on leaving the crystal's symmetry, under which the electrons share a degenerate level's orbitals equally. That comes from filling some of those orbitals rather than others, together with the distortion, and mostly from the filling if the atoms hardly move. The comparison of the orders allows for it.", "In its magnetic order, a distortion strains the crystal by up to 0.9% and shifts atoms by up to 0.04 Å, which is averaged out in the structure that is given.", "Without a U, the gap in r²SCAN of a compound with moments on an open d shell can be several times too narrow."]}}